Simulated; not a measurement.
{"formula": "Y2Ru5B4", "space_group": "Fmmm", "property": "Bader charges", "method": {"name": "r²SCAN, with Bader's analysis of the density", "program": "our DFT code", "known_error": "In our tests on over 100 crystals, our DFT code's and VASP's mean charges of an element differed by 0.01 e in the median, and by about 0.3 e at most, in perchlorates, where our DFT code's match a calculation with all the electrons."}, "notes": ["Sites are numbered by element in the order of the structure's list, and are given only where an element's atoms differ by 0.05 e or more.", "A Bader charge is not an oxidation state: in a salt it's usually smaller, and in an alloy it also counts how the atoms share the space.", "Our own script averages the atoms' charges, and gives any maximum of the density on a bond between two like atoms of a non-metal or metalloid to those atoms.", "Electrons between the atoms, as in an electride, count as an atom's unless the density has a maximum there."], "values": {"mean_charges_e": {"Y": 1.76, "Ru": -0.46, "B": -0.31}, "charges_of_unlike_sites_e": {"Ru1": -0.51, "Ru2": -0.32, "Ru3": -0.57}, "mean_basin_volumes_Å3": {"Y": 14.6, "Ru": 16.9, "B": 9.1}}, "structure": {"cell": {"a": 5.493, "b": 9.487, "c": 11.521}, "sites": [["Y", "8i", 0, 0, 0.3591], ["Ru", "4a", 0, 0, 0], ["Ru", "8e", 0.25, 0.25, 0], ["Ru", "8f", 0.25, 0.25, 0.25], ["B", "16m", 0, 0.1651, 0.1314]], "relaxed_in": "r²SCAN", "starting_structure": "a calculated one from the Alexandria database"}, "ground_state": {"method": "r²SCAN", "program": "our DFT code", "energy_above_hull_meV_per_atom": 24, "magnetic_order": "none"}, "run_times": {"this_property": ["Our DFT code, r²SCAN single point with Bader charges (11 atoms, 9×9×9 k-mesh): 15 s on 16 vCPUs (AMD EPYC)."]}}